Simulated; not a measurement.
{"formula": "KGdMgSe3", "space_group": "Cmcm", "property": "relaxed structure and formation energy", "method": {"name": "r²SCAN+rVV10", "program": "dft"}, "notes": ["A learned potential took the relaxation's first steps, and DFT finished it. No distortion of lower symmetry was looked for, except any that an order of spins or orbitals brings, so the crystal may be unstable against one.", "The hull is built from a list of measured and predicted phases of these elements, in the same method. Most of those were relaxed by a learned potential and then loosely by DFT, which in a few left the potential's cell as it was.", "A label such as Se1 counts that element's sites, in the structure's order.", "The formation energy is relative to bcc K, ferromagnetic hcp Gd, hcp Mg and trigonal Se.", "Our list of phases has no other structure of this formula, so none was compared.", "Its gap is called direct or indirect in the zone of the magnetic cell, which is twice as large as the crystal's primitive cell and folds its bands.", "The gap in r²SCAN+rVV10 is typically 20 to 30% too narrow, by our tests.", "r²SCAN+rVV10 can choose the wrong magnetic order, or give one to a crystal that really has none."], "values": {"formation_energy_eV_per_atom": -1.773, "energy_above_hull_meV_per_atom": 67, "cohesive_energy_eV_per_atom": 4.3, "band_gap_eV": 2.69, "gap_is_direct": false, "least_direct_gap_eV": 2.75, "density_g_per_cm3": 4.45, "volume_Å3_per_atom": 28.48, "magnetic_order": "antiferromagnetic", "kind_of_order_is_decided_in_this_method": true, "net_moment_μB_per_formula_unit": 0.0, "dimensions_of_bonding": 3, "is_polar": false, "nearest_neighbours_Å": {"Mg–Se": 2.51, "Gd–Se": 2.9, "K–Se": 3.33}, "neighbours": {"K": "8 Se (2 at 3.33, 4 at 3.51 and 2 at 3.84 Å) and 2 Mg at 3.81 Å", "Gd": "6 Se (4 at 2.90 and 2 at 2.96 Å) [GdSe₆ octahedron, angles 86 to 94°]", "Mg": "4 Se (2 at 2.51 and 2 at 2.59 Å) [MgSe₄ tetrahedron, angles 108 to 116°]", "Se1": "2 Mg at 2.59 Å (110° apart), 2 Gd at 2.96 Å and 2 K at 3.33 Å", "Se2": "1 Mg at 2.51 Å, 2 Gd at 2.90 Å and 3 K (2 at 3.51 and 1 at 3.84 Å)"}, "shortest_distances_of_other_pairs_Å": {"Gd–Mg": 3.55}, "lowest_mixture_of_other_formulas": [{"formula": "KGdSe2", "space_group": "R-3m", "share_of_atoms": 0.667, "formation_energy_eV_per_atom": -2.023, "structure_is_by_analogy": true}, {"formula": "MgSe", "space_group": "Fm-3m", "share_of_atoms": 0.333, "formation_energy_eV_per_atom": -1.473, "structure_is_from": "the Materials Project"}], "energy_above_that_mixture_meV_per_atom": 67}, "structure": {"cell": {"a": 4.232, "b": 14.442, "c": 11.182}, "sites": [["K", "4c", 0, 0.2555, 0.25], ["Gd", "4a", 0, 0, 0], ["Mg", "4c", 0, 0.5365, 0.25], ["Se", "4c", 0, 0.9335, 0.25], ["Se", "8f", 0, 0.3707, 0.5597]], "relaxed_in": "r²SCAN+rVV10", "before_relaxation": {"source": "a calculated one from the Alexandria database", "space_group": "Cmcm", "cell": {"a": 4.272, "b": 14.971, "c": 11.301}, "sites": [["K", "4c", 0, 0.2529, 0.25], ["Gd", "4a", 0, 0, 0], ["Mg", "4c", 0, 0.5325, 0.25], ["Se", "4c", 0, 0.9324, 0.25], ["Se", "8f", 0, 0.3756, 0.561]]}}, "notes_on_the_results": {"notes": ["Through its 6 Se, Gd shares edges with 2 Gd and 4 Mg, and corners with 2 Gd (Gd–Se–Gd 142°). Through its 4 Se, Mg shares edges with 4 Gd, and corners with 2 Mg (Mg–Se–Mg 110°). That count leaves out K."], "on_the_method": {"known_error": "On compounds with a large volume per atom in our tests, it missed measured formation enthalpies by 0.06 eV per atom and volumes by 1.7% on average. Its competing phases and elements may have used any of our builds. Put on one zero, their energies agreed within 0.13 meV per atom in nine of ten, but about one magnetic run in fifty ended in another state."}}, "run_times": {"relaxation_and_ground_state": ["The learned potential PET-OMat, first guess at the structure, which DFT may not use (12 atoms): 10 s on 4 vCPUs (AMD EPYC).", "r²SCAN+rVV10 single point, 9 runs (spin-polarised): from 17 s (12 atoms, 24 k-points, light settings) to 46 s (24 atoms, 12 k-points, light settings) on 4 vCPUs (Intel Xeon), summing to 4.5 min.", "r²SCAN+rVV10 single point, 6 runs (spin-polarised): from 6 s (24 atoms, 12 k-points, light settings) to 55 s (24 atoms, 72 k-points) on 16 vCPUs (Intel Xeon), summing to 1.9 min.", "r²SCAN+rVV10 relaxation (12 atoms, 24 k-points, spin-polarised, 7 steps): 25 s on 16 vCPUs (Intel Xeon).", "r²SCAN+rVV10 single point with band energies, 2 runs (24 atoms, 72 k-points, spin-polarised): 64 s (bands at 44 k-points) and 1.8 min (bands at 68 k-points) on 16 vCPUs (Intel Xeon).", "Together these used 1.7 vCPU-hours."]}}